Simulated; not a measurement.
{"formula": "InP", "space_group": "F-43m", "property": "point defect", "of": {"defect": "K on In's site"}, "method": {"name": "DD-RSH-CAM supercell at one k-point, with the atoms relaxed from where r²SCAN+rVV10 left them after a search in PBEsol, and corrected for its size, with r²SCAN+rVV10's changes of energy in a larger supercell of 128 atoms", "program": "VASP 6.6.1, with our DFT code for the band gap and the permittivities, and pydefect 0.10.1 for the correction", "known_error": "This sort of defect wasn't checked systematically, but donors' levels deeper than 0.1 eV were 0.4 eV from measured ones on average, and anion vacancies' 0.2 eV; those tests had no larger supercell and no relaxation in the hybrid. This method failed a later check on impurities of many sorts, though it would have passed without the cases in Ge. It missed 6 of 24 measured levels, and we allowed at most a fifth. With each missed one put at a band edge, it was off by 19% of the gap on average, and a guess of mid-gap by 28%. That leaves out 82 more, which it hadn't settled or hadn't been run for. Of the 17 in hosts other than Ge it missed 3, and was off by 14%, against that guess's 25%."}, "notes": ["Charges from 0 to −2 were calculated, in a supercell of 54 atoms whose images lie 12.5 Å apart. There, at one mean-value k-point, away from Γ, VASP relaxed nine defect structures with PBEsol, and then, with r²SCAN+rVV10, the best at each charge that the defect held. A relaxation stops, often at its first step in the second functional, once it is predicted to gain under 4 meV more in the first or 8 meV in the second, and that gain is counted. One that runs out of steps may have up to 50 meV left. The size correction (after Kumagai and Oba) uses a static permittivity of 12.5."], "caution": "Some of these results are doubtful; see the notes after them.", "structure": {"cell": {"a": 5.886}, "sites": [["In", "4a", 0, 0, 0], ["P", "4c", 0.25, 0.25, 0.25]], "relaxed_in": "r²SCAN+rVV10", "starting_structure": "a measured one from the Crystallography Open Database"}, "values": {"host_band_gap_eV": 1.46, "stable_charges": [0, -1, -2], "further_charges_may_be_stable": true, "transition_levels": [{"charges": "0/-1", "above_valence_band_eV": 0.96, "below_conduction_band_eV": 0.5}, {"charges": "-1/-2", "above_valence_band_eV": 1.07, "below_conduction_band_eV": 0.39}], "capture_of_a_carrier": {"charge_before": -1, "captures": "hole", "zero_phonon_line_eV": 0.96, "relaxation_energy_eV": 0.87, "mean_phonon_energy_meV": 10, "huang_rhys_factor": 87.7, "classical_barrier_to_nonradiative_capture_eV": 0.0, "emission_peak_if_radiative_eV": null, "emission_width_at_300_K_eV": null}}, "ground_state": {"method": "r²SCAN+rVV10", "program": "our DFT code", "energy_above_hull_meV_per_atom": 0, "magnetic_order": "none"}, "notes_on_the_results": {"notes": ["VASP then relaxed the perfect cell and four of the defect's structures in DD-RSH-CAM, on the same lattice but without dispersion forces. The perfect cell's atoms hardly moved. The valence-band top is the perfect cell's highest level, moved by r²SCAN's step from its k-point to the true top, and the gap of 1.5 eV is DD-RSH-CAM's by our DFT code. DD-RSH-CAM's share of exact exchange falls from 100% at short range to 10% at long range, which is the inverse of the crystal's electronic permittivity, and is half way between at 0.4 Å.", "With r²SCAN+rVV10, VASP also relaxed the states that are stable or nearly so in a larger supercell, of 128 atoms whose images lie 16.6 Å apart, and corrected them likewise. That changed their energies by +0.57 eV at 0, +0.10 eV at −1 and −0.09 eV at −2. DD-RSH-CAM wasn't run in that cell, and its energies at those charges are given the same changes. A still larger cell might move a level by up to as much again, either way.", "As the Fermi level rises through the gap, the defect's charge goes from 0 to −1, then −2. (0/−1) lies 0.96 eV above the valence-band top and 0.50 eV below the conduction-band bottom. (−1/−2) lies 1.07 eV above the valence-band top and 0.39 eV below the conduction-band bottom. No positive state was found to be stable in the gap.", "Counting from the valence-band top, the study from r²SCAN+rVV10's energies, in HSE06's gap of 1.4 eV, has (0/−1) unsettled at 0.77 eV; (−1/−2) at 1.04 eV. That puts (−1/−2) 0.37 eV below HSE06's conduction-band bottom. That study's energy at a charge of −1 isn't plain r²SCAN's, whose self-interaction tends to spread a carrier. The trapped hole's energy is taken from its orbital, as calculated in the same structure without that carrier.", "At a charge of −2, it has 4 P at 2.85 to 2.95 Å and 1 In at 3.45 Å, where In had 4 P at 2.55 Å, and lies 1.1 Å off the site, and one P atom has moved 1.4 Å away from the defect's site. At a charge of −1, with one unpaired electron and 60% of the atoms' spin on two P, it has 4 P at 2.82 to 2.99 Å, where In had 4 P at 2.55 Å, and lies 1.1 Å off the site, and one P atom has moved 1.0 Å away from the defect's site. At a charge of 0, it has 6 P at 2.95 to 3.53 Å and 2 In at 3.48 Å, where In had 4 P at 2.55 Å, and lies 1.3 Å off the site, and one P atom has moved 1.4 Å away from the defect's site, and two P have formed a bond of 2.28 Å.", "The defect's own relaxation in DD-RSH-CAM gained 0.01 eV at 0, 0.01 eV at −1 and 0.01 eV at −2. With self-interaction taken out, the study in r²SCAN traps a hole 1.04 eV from the valence-band top, at a charge of −1. Methods can differ by half an eV or more on such a carrier, even on one structure.", "At a charge of −1 the defect can capture a hole from the valence-band top, which frees 0.96 eV. The atoms then move, by 9.3 amu^½ Å in mass-weighted distance, and give 0.87 eV to phonons, so the emission peaks at 0.09 eV. Of that relaxation, 0.03 eV is the correction for the cell's size, mostly for the ions' polarisation beyond it. The motion and its forces are only those within the cell. By the forces that set off that motion, the phonons' mean energy is 10 meV, and so the Huang–Rhys factor is 88. That makes the band 0.22 eV wide at half its height in the cold, and 0.50 eV at 300 K. The two states' parabolas cross 0.00 eV up, which is the classical barrier to capture without light. Any error in DD-RSH-CAM's gap passes into these energies. Stiff modes rule the phonons' mean energy, so the Huang–Rhys factor is a lower bound. By these energies so much of what the capture frees goes to phonons that it would hardly give light, so its peak and width are only for information. This hybrid's light wasn't checked against measurement.", "No run was made at a positive charge, since the search stops where PBEsol shows no level of the defect's own for more holes, so such a state isn't ruled out.", "This K has no valence electron left to give once the defect's charge is −2, so at 0 the further holes are on the host's atoms. At a charge of 0 the larger supercell changed the energy by far more than is usual, so the two cells may have relaxed to different structures, and the energies and levels there are less sure. The capture's numbers may then be far off, since its energy includes that change, and its relaxation is the first cell's. Only the nearest neighbours are listed, so longer bonds may be left out.", "The charge −1 is stable by only 0.06 eV, which is within this method's error, so it may not be stable at all.", "The functionals r²SCAN+rVV10, HSE06 and DD-RSH-CAM agree that this defect can turn negative (an acceptor level), and that it is stable at a charge of 0, −1 and −2. A level counts here however deep it is, and needn't dope the crystal. Further charges may be stable in each. Of the levels that can be compared, (0/−1) differs most: HSE06 and DD-RSH-CAM put it 61% and 66% of the way up their gaps, and differ by 5% of the gap. Levels that aren't settled in r²SCAN+rVV10 are left out of this comparison, and the functionals may differ more on those. These results aren't independent: each hybrid starts from r²SCAN+rVV10's structures and spins and tries no other charge, and r²SCAN+rVV10 takes HSE06's band edges.", "Across a series of dopants on In's site in this crystal, r²SCAN+rVV10, HSE06 and DD-RSH-CAM mostly agree on the trend of the levels that all three give as values. Among 12 dopants, 31 pairs of those levels have the same charges and lie at least 5% of the gap apart in some functional, and all three put 28 of these pairs in the same order. That leaves out any level that one of them doesn't settle, on which they may agree less. On whether a dopant can turn positive, negative, both or neither anywhere in the gap, they agree for 19 of the 21 whose stable charges all three give.", "The remaining notes are on the crystal's structure and ground state.", "At its size, the gap in r²SCAN+rVV10 is typically 20 to 40% too narrow, by our tests, and can be under half the real one."]}, "run_times": {"this_property": ["Our DFT code, r²SCAN DFPT permittivity and Born charges with their ground state (2 atoms, 432 k-points, 2,000-point k-mesh for the density and further k-points of its own for the field's response): 9 s on 4 vCPUs (Intel Xeon).", "Our DFT code, RPA@r²SCAN dielectric matrix at one q-point with its ground state (2 atoms, 2×2×2 k-mesh, 458 empty bands, 150 eV screening cutoff): 2 s on 4 vCPUs (AMD EPYC).", "Our DFT code, DD-RSH-CAM single point (2 atoms, 7×7×7 k-mesh): 8 s on 16 vCPUs (AMD EPYC).", "Our DFT code, DD-RSH-CAM's screened stand-in single point with band energies (2 atoms, 7×7×7 k-mesh, bands at 2 k-points): 17 s on 16 vCPUs (AMD EPYC).", "Our DFT code, r²SCAN single point, 2 runs (2 atoms): 2 s (6×6×6 k-mesh) and 3 s (9×9×9 k-mesh) on 4 vCPUs (Intel Xeon).", "Our DFT code, r²SCAN single point with band energies, 3 runs (2 atoms): from 4 s (7×7×7 k-mesh, bands at 4 k-points) to 7 s (6×6×6 k-mesh, bands at 45 k-points) on 4 vCPUs, summing to 17 s.", "Our DFT code, HSE06 single point with band energies (2 atoms, 7×7×7 k-mesh, bands at 2 k-points): 11 s on 16 vCPUs (AMD EPYC).", "Our DFT code, r²SCAN DFPT Γ-point phonons, permittivity and Born charges with their ground state (2 atoms, 432 k-points, 2,000-point k-mesh for the density and further k-points of its own for the field's response): 14 s on 4 vCPUs (AMD EPYC).", "pydefect, finite-size charge corrections, 23 runs: 1 to 3 s each on 4 vCPUs, summing to 46 s.", "Its runs, timed or not, include those on the perfect crystal, and the semilocal search for the defect's structures."]}}